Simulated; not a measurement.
{"formula": "Ag2Cr2SnS6", "space_group": "C2/m", "property": "dielectric response", "method": {"name": "r²SCAN finite displacements for the vibrations and the Born charges, by forces and Berry phases, and PBEsol+U (U = 2.8 eV on Cr) perturbation theory for the electronic permittivity, at 0 K, in its magnetic order and averaged over that order's domains", "program": "dft", "known_error": "In our tests on magnetic insulators, nearly all with a U, PBEsol's electronic permittivity on its own structures was typically 17% above the measured one (17 crystals, whose mean errors ran from 5 to 40%), and in CrN, where it stood in as it does here, both permittivities were about 35% above those of one measured film."}, "notes": ["The indices and the reflectance, at normal incidence, hold well below the gap and above the vibrations, and the polarisability is by Clausius and Mossotti's relation. A single permittivity is a mean over directions, and the single index and the reflectance follow from the mean electronic permittivity. The principal indices are listed lowest first, and the birefringence is their spread.", "Tensors have x along a and y in the plane of a and b, and a Born tensor is that of the atom at its site's listed position, with a row for each direction of the field. An element's sites are numbered in the structure's order.", "The listed frequencies are harmonic, at Γ and transverse, with each degenerate set given once. Stability away from Γ wasn't calculated.", "The values leave out spin–orbit coupling.", "The remaining notes are on the crystal's structure and ground state.", "r²SCAN can choose the wrong magnetic order, or give one to a crystal that really has none."], "caution": "Some of these results are doubtful; see the notes after them.", "structure": {"cell": {"a": 6.195, "b": 10.811, "c": 7.667, "beta": 106.62}, "sites": [["Ag", "4g", 0, 0.177, 0], ["Cr", "4h", 0, 0.3392, 0.5], ["Sn", "2c", 0, 0, 0.5], ["S", "4i", 0.4112, 0, 0.6828], ["S", "8j", 0.1118, 0.1767, 0.3201]], "relaxed_in": "r²SCAN", "starting_structure": "a calculated one from the Alexandria database"}, "values": {"static_permittivity": 10.3, "electronic_permittivity": 7.91, "ionic_permittivity": 2.39, "refractive_index": 2.81, "principal_refractive_indices": [2.618, 2.884, 2.924], "birefringence": 0.307, "reflectance_below_the_gap": 0.226, "electronic_polarisability_Å3_per_formula_unit": 40.9, "static_permittivity_tensor": [[11.9, 0, -0.41], [0, 11.6, 0], [-0.41, 0, 7.46]], "electronic_permittivity_tensor": [[8.55, 0, 0.02], [0, 8.32, 0], [0.02, 0, 6.85]], "born_charges_e": [{"site": "Ag", "mean": 0.56, "tensor": [[0.38, 0, 0], [0, 0.33, 0], [0.05, 0, 0.97]]}, {"site": "Cr", "mean": 1.98, "tensor": [[2.59, 0, -0.05], [0, 2.66, 0], [0.3, 0, 0.7]]}, {"site": "Sn", "mean": 3.91, "tensor": [[4.91, 0, -0.1], [0, 5.01, 0], [-0.84, 0, 1.81]]}, {"site": "S1", "mean": -1.54, "tensor": [[-1.79, 0, 0.18], [0, -2.07, 0], [0.05, 0, -0.75]]}, {"site": "S2", "mean": -1.48, "tensor": [[-1.82, 0.11, -0.04], [0.13, -1.71, 0.02], [0.01, 0.05, -0.91]]}], "infrared_active_frequencies_cm-1": [51, 54, 103, 145, 166, 192, 253, 277, 281, 285, 309, 316, 330, 355, 398], "permittivity_that_each_adds": [0.0, 0.0, 0.09, 0.41, 0.38, 0.11, 0.01, 0.01, 0.05, 0.23, 0.47, 0.52, 0.03, 0.0, 0.08], "other_optical_frequencies_cm-1": [28, 38, 120, 166, 223, 230, 236, 238, 267, 276, 288, 301, 311, 372, 379], "highest_polar_longitudinal_frequency_cm-1": 405}, "ground_state": {"method": "r²SCAN", "program": "dft", "energy_above_hull_meV_per_atom": 41, "magnetic_order": "antiferromagnetic"}, "notes_on_the_results": {"notes": ["Those differ slightly, which adds to the error of any difference between the runs, and can by itself fail a check.", "Perturbation theory here doesn't take r²SCAN with spin, so the electronic permittivity is PBEsol+U's, on the same structure. HSE06 gave no electronic permittivity. The response to a field didn't converge with the k-points of our usual mesh, and no finer one was run. So PBEsol stood in for HSE06, with a U of 2.8 eV on Cr. In our tests PBEsol+U's value was 8 to 34% above HSE06's in seven magnets, and 81% in one with a narrow gap, so it doesn't compare well with another crystal's in HSE06.", "Of the 2.39 that the ions add to the mean permittivity, 0.52 comes from the vibration at 316 cm⁻¹ (kinetic energy 52% S and 44% Cr), 0.47 from that at 309 cm⁻¹ (53% S and 47% Cr) and 0.41 from that at 145 cm⁻¹ (38% Sn, 32% S, 16% Ag and 15% Cr). The polar vibrations' mean frequency, weighted by what each adds and taken over inverse squares, is 213 cm⁻¹. That leaves out those under 145 cm⁻¹, which together add only 0.10.", "The lowest optical vibration's kinetic energy is 99% Ag, and the highest one's 67% S and 24% Cr.", "The structure's symmetry forbids piezoelectricity.", "For comparison, the crystal was relaxed again and calculated wholly in PBEsol, with a U of 2.8 eV on Cr. Its volume there is 1.6% smaller. Its gap on the k-mesh is then 1.55 eV. That gives a mean electronic permittivity of 7.98 and a static one of 10.1, with the lowest vibration at 18 cm⁻¹. That relaxation, and any run in PBEsol with phonons or Berry phases, count in this record's times, but not in its values.", "A separate calculation in HSE06, on the structure that is given, and free to go on to a finer k-mesh, gave a mean electronic permittivity of 6.36.", "The remaining notes are on the crystal's structure and ground state.", "In its magnetic order, a distortion strains the crystal by up to 1.9% and shifts atoms by up to 0.05 Å, which is averaged out in the structure that is given.", "Without a U, the gap in r²SCAN of a compound with moments on an open d shell can be several times too narrow."]}, "run_times": {"this_property": ["r²SCAN finite-difference Γ-point phonons with their ground state (22 atoms, 36 k-points, spin-polarised): 19 min on 16 vCPUs (Intel Xeon).", "r²SCAN single point with Berry-phase polarisation, 34 runs (22 atoms, 60 k-points, spin-polarised): 40 s to 2.0 min each on 16 vCPUs, summing to 45 min.", "HSE06 single point (22 atoms, 12 k-points, spin-polarised): 73 s on 16 vCPUs (Intel Xeon).", "HSE06 DFPT permittivity and Born charges with their ground state (22 atoms, 12 k-points, spin-polarised): 41 min on 32 vCPUs (Intel Xeon).", "PBEsol+U single point, 3 runs (22 atoms, spin-polarised): from 10 s (24 k-points) to 23 s (90 k-points) on 16 vCPUs, summing to 52 s.", "PBEsol+U single point with band energies, 6 runs (22 atoms, 90 k-points, spin-polarised): from 32 s (bands at 30 k-points) to 90 s (bands at 53 k-points) on 16 vCPUs, summing to 6.1 min.", "PBEsol+U DFPT permittivity and Born charges with their ground state (22 atoms, 12 k-points, spin-polarised): 2.7 min on 16 vCPUs (Intel Xeon).", "PBEsol+U DFPT permittivity and Born charges with their ground state (22 atoms, 36 k-points, further k-points of its own for the field's response, spin-polarised): 1.9 min on 16 vCPUs (Intel Xeon).", "PBEsol+U relaxation (22 atoms, 24 k-points, spin-polarised, 6 steps): 22 s on 16 vCPUs (AMD EPYC).", "PBEsol+U DFPT Γ-point phonons, permittivity and Born charges with their ground state (22 atoms, 36 k-points, further k-points of its own for the field's response, spin-polarised): 8.6 min on 16 vCPUs (Intel Xeon).", "Together these used 45 vCPU-hours."]}}